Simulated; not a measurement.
{"material": "amorphous Si₆₉Y₃₁ oxynitride with 29% N", "family": "silicate, aluminate and oxynitride glasses", "design": {"Al": 0, "Mg": 0, "Sr": 0, "La": 0, "Y": 31, "Sc": 0, "Ta": 0, "Ti": 0, "nitrogen": 29}, "nominal_atomic_percent": {"Si": 26.42, "Y": 11.87, "O": 43.81, "N": 17.89}, "method": "A learned potential (a NEP fitted to r²SCAN) cooled 16 melts of about 399 atoms from 4039 K at 7 K/ps in LAMMPS. Anions were kept from pairing in the melts, and any percentage of N in the name is of the anions. The densities and neighbours are the potential's, at 300 K, over the 16 that stayed amorphous. The mean coordination counts the anions around a cation, which lie within 2.1 Å of Si and 3 Å of Y, or 0.1 Å more for nitrogen. The neighbours are counted in the same way. The rest are means over small cells, which the potential quenched faster. r²SCAN in the DFT code relaxed the atoms without spin, in a cell whose volume the potential had set, and HSE06 was run on the result. A gap lies between a cell's highest filled and lowest empty levels at Γ, so tail and defect states count. The formation energy is from the elements' crystals and O₂ and N₂ molecules, with no correction. The quench is many orders of magnitude faster than any real melt's, and the glass has no hydrogen or pores, so a deposited film may be denser or lighter. This composition may crystallise, unmix or lose nitrogen when it is really melted.", "check_against_measurements": {"summary": "This method's density was compared with 56 measurements on bulk silicate, aluminate and oxynitride glasses, of which 23 were new after the potential's last refit. It was 4% low on average and 11% low at worst, in the only glass with Ta, and a change between two glasses was off by 3.7% (root mean square). Only one glass had Ti, and every one with nitrogen also had Mg, Sr, Sc, Y or La. The number density is the same quantity over the known mean mass, so it has the same errors. No deposited film was compared, and nor was any gap, formation energy or coordination number.", "properties": {"density": {"bar": "met", "least_change_taken_as_resolved": "8%"}, "number density": {"bar": "met", "least_change_taken_as_resolved": "8%"}}}, "density_g_per_cm3": {"mean": 3.493, "standard_error": 0.006}, "atoms_per_nm3": {"mean": 76.513, "standard_error": 0.125}, "mean_coordination": {"mean": 4.764, "standard_error": 0.009}, "formation_energy_ev_per_atom": {"mean": -2.599, "standard_error": 0.016}, "r2scan_gap_ev": {"mean": 3.744, "standard_error": 0.035}, "hse06_gap_ev": {"mean": 4.666, "standard_error": 0.034}, "each_glass_density_g_per_cm3": [3.492, 3.501, 3.532, 3.504, 3.475, 3.509, 3.504, 3.499, 3.509, 3.514, 3.487, 3.444, 3.469, 3.447, 3.487, 3.52], "neighbours": {"Si": {"O": {"number": 2.383, "distance_angstrom": 1.65}, "N": {"number": 1.622, "distance_angstrom": 1.724}}, "Y": {"O": {"number": 5.007, "distance_angstrom": 2.379}, "N": {"number": 1.447, "distance_angstrom": 2.491}}}, "small_cells": {"asked": 6, "relaxed": 6, "with_hse06": 6, "whose_relaxation_ended_early": 0, "with_crystalline_order": 0}, "run_times": ["a learned potential's quench at 7 K/ps in LAMMPS, 4 melts to a run, 4 runs (397 to 402 atoms): 4,576 to 4,614 s each on 4 vCPUs (AMD EPYC).", "a learned potential's quench of 6 small cells in LAMMPS (81 atoms): 184 s on 4 vCPUs (AMD EPYC).", "r²SCAN relaxation, 6 runs (81 atoms): 26 to 45 s each on 16 vCPUs (AMD EPYC, Intel Xeon).", "r²SCAN single point, 6 runs (81 atoms): 5 to 21 s each on 16 vCPUs (AMD EPYC, Intel Xeon).", "HSE06 single point, 6 runs (81 atoms): 13 to 42 s each on 16 vCPUs (AMD EPYC, Intel Xeon)."]}